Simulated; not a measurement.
{"formula": "FeVO4", "space_group": "P-1", "property": "effective masses", "method": {"name": "r²SCAN+U+rVV10 without spin–orbit coupling or phonons, as the bare bands' conductivity masses, averaged over each edge's carriers at 300 K", "program": "The DFT code and BoltzTraP2 26.3.1"}, "notes": ["A carrier's mass is the harmonic mean over directions.", "The distance to the next band is the least at one k-point, among the states within 0.1 eV of the edge.", "The moments are held in their order, which a real crystal may have lost at 300 K. Another order, even of nearly the same energy, can halve or double a heavy mass.", "These masses can depend strongly on the U, and with the same U two codes differed by a quarter in one of our tests. Real carriers in such a crystal may hop as small polarons, which are left out.", "The remaining notes are on the crystal's structure and ground state.", "In our tests on oxides, the gap in r²SCAN with a U missed measured ones by 0.5 eV on average, and was about as often too wide as too narrow.", "r²SCAN+U+rVV10 can choose the wrong magnetic order, or give one to a crystal that really has none."], "caution": "Some of these results are doubtful; see the notes after them.", "structure": {"cell": {"a": 4.884, "b": 5.132, "c": 5.929, "alpha": 89.75, "beta": 72.55, "gamma": 80.79}, "sites": [["Fe", "2i", 0.0142, 0.2467, 0.3507], ["V", "2i", 0.3624, 0.1918, 0.7758], ["O", "2i", 0.2119, 0.3873, 0.5825], ["O", "2i", 0.238, 0.9065, 0.7982], ["O", "2i", 0.256, 0.8884, 0.3458], ["O", "2i", 0.265, 0.334, 0.0499]], "relaxed_in": "r²SCAN+U+rVV10 (U = 2.5 eV on Fe and 1 eV on V)", "starting_structure": "a calculated one from the Alexandria database"}, "values": {"electron_mass_mₑ": 8.3, "electron_masses_by_direction_mₑ": {"along [10−1]": 3.6, "at 13° from [101]": 18, "at 7° from the normal to the ac plane": 31}, "electron_density_of_states_mass_mₑ": 12, "effective_density_of_conduction_states_at_300_K_per_cm3": 1.1e+21, "distance_to_the_next_conduction_band_of_its_spin_eV": 0.01, "hole_mass_mₑ": 3.8, "hole_masses_by_direction_mₑ": {"at 20° from the normal to the ab plane": 2.0, "at 14° from [1−10]": 5.0, "at 15° from [110]": 11}, "hole_density_of_states_mass_mₑ": 7.1, "effective_density_of_valence_states_at_300_K_per_cm3": 4.8e+20, "distance_to_the_next_valence_band_of_its_spin_eV": 0.02}, "ground_state": {"method": "r²SCAN+U+rVV10", "program": "dft", "energy_above_hull_meV_per_atom": 6, "magnetic_order": "antiferromagnetic"}, "notes_on_the_results": {"notes": ["The magnetic cell is twice as large as the crystal's primitive cell. That folds the bands, so the next band can be the same one, brought from another wavevector.", "The remaining notes are on the crystal's structure and ground state.", "The crystal's relaxation began in space group P2_1/c with 24 atoms in the primitive cell, and didn't keep that symmetry.", "The crystal's strongest bonds, judged by their lengths, formed layers before its relaxation, and now form a three-dimensional network.", "The crystal lies 6 meV per atom above another structure of this formula, a measured one (COD 1544379) in space group Cmcm."], "on_the_method": {"known_error": "We have no test on magnets or on bands as narrow as its electrons' and holes', whose masses depend strongly on the functional and the U, and whose real carriers often hop as small polarons."}}, "run_times": {"this_property": ["r²SCAN+U+rVV10 single point with band energies, 6 runs (24 atoms, 168 k-points, spin-polarised): from 47 s to 2.2 min (both of those: bands at 320 k-points) on 16 vCPUs, summing to 9.1 min.", "BoltzTraP2, band interpolation and Boltzmann transport (24 atoms, 22 bands, 634 irreducible k-points): 14 s on 4 vCPUs (AMD EPYC).", "Together these used 2.4 vCPU-hours."]}}